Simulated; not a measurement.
{"property": "core-level binding energies and their shifts (XPS)", "surface": "bare Ru(0001)", "species": "AlEt3 (triethylaluminium), adsorbed whole. Its Al is bonded to 3 Ru of the surface; 2 of its C are each bonded to 1 Ru of the surface; 1 of its H is bonded to 1 Ru of the surface.", "structure_from": "r²SCAN+rVV10 in our DFT code relaxed it, after a search with a learned potential. It's the lowest structure found in which the adsorbate stays whole, and its reactions, which may lead lower, weren't searched for. In that functional it lies at -2.96 eV from the clean slab and the free adsorbate.", "series": ["Core levels after adsorption of compounds of Al on bare Ru(0001), changing the ligands", "Core levels after adsorption of AlEt3 on the close-packed faces of bare metals, changing the metal", "Core levels after adsorption of AlEt3 on the metals, nitrides and oxides that meet in selective deposition, changing the surface", "Core levels after adsorption of AlEt3 on Ru(0001), changing how the surface is ended"], "slab": "The slab was cut from the bulk crystal, with 4 atomic layers. The lowest 2 are held at the bulk's places. Here its cell has 64 Ru, Al, 6 C and 15 H in all, on 1.01 nm², which makes 0.99 of the added species per nm².", "definition": "A binding energy is the energy that takes one electron out of that atom's core shell, with the other electrons relaxed and the nuclei held, as in the main line of an X-ray photoelectron spectrum (XPS). It counts from the Fermi level. For a shift from a gas, the clean face's work function is added. A shift is this line less the other, so that a positive one is a higher binding energy. Its initial-state part is the change in the depth of the shell's Kohn–Sham level without a hole, and its final-state part is the rest, which is negative where the hole is better screened. Satellites, multiplets and vibrations are left out.", "method": "Plane-wave PAW DFT in VASP 6.6.1, in r²SCAN, RPBE and PBEsol, all on that one structure, with a cutoff of 450 eV, real-space projectors, Gaussian smearing of 0.15 eV, a shifted 3×3 mesh, and the Coulomb kernel cut off across the vacuum. The PAW files are Ru, Al_GW, C and H. Each energy is the difference of two self-consistent total energies, with and without the hole (ΔSCF). The hole is spherical and has no spin, and the rest of the core is frozen. The runs have no spin. The electron goes to the Fermi level. Our own classical correction, for a charge and its mirror image with the calculated dipole, takes out the repulsion of the hole's periodic images. Charges are Bader's, from critic2, and count the hole's own. They're only a rough guide to a shift, since a hole makes its atom's basin swell, and the border between two atoms of one element moves easily. So a species' gain of Bader electrons overstates what the hole draws from the slab, most of all where its atom is bonded to the surface. A bond here is a distance within about 0.4 Å of the sum of two covalent radii.", "scale": "The calculation gives only differences, so each functional is made to match one measured line of each element, which no shift depends on: Al 2p3/2 at 72.7 eV from the Fermi level in aluminium (as given by Preobrajenski et al., 2021); C 1s at 290.84 eV in CH4 gas (as given by Wang and Chong, 2025); Ru 3d5/2 at 280 eV from the Fermi level in ruthenium (as given by the X-Ray Data Booklet).", "known_errors": "Our lab check was on faces of metals, clean and with atoms or small molecules. r²SCAN missed 19 measured shifts of the substrate's own top atoms by 0.07 eV on average, or 20% of their mean size (RPBE by 0.06 eV and PBEsol by 0.06 eV), and by 0.1 at most, and had the right sign in 15 of the 15 of 0.2 eV or more. It missed 34 binding energies by 0.20 eV on average, or 0.05% (RPBE by 0.26 eV and PBEsol by 0.27 eV), and by 0.7 at most. In a change of those from one species or surface to another it missed by 0.29 eV, or 23% of the changes' mean size. That met our own marks. It had no case like this one, with such a species on this sort of substrate, so these values' errors may be larger. The scale of Al is set in a metallic crystal, and carries over to other materials less well. On such scales r²SCAN's binding energies of gases were off from measurements by -0.1 to +0.1 eV for Sn, -1.2 to -0.3 eV for Ti, -1.1 to -0.3 eV for Cr, +0.3 to +0.4 eV for Fe and +0.2 to +0.9 eV for Co (at most 0.3%), and no other element was tested. A distance between such a line and another element's has that error too, and shifts between like compounds should be surer. On the molecules by which we chose the PAW files, r²SCAN's shifts differed on average from those of all-electron PySCF, whose whole core relaxes, by 0.15 eV for Al (6%; 6 molecules; 0.09 eV in the final-state part alone), 0.05 eV for C (1%; 10 molecules; 0.03 eV in the final-state part alone) and 0.34 eV for Ru (5%; 3 molecules; 0.07 eV in the final-state part alone). In tests on Al, Cu or Ru, a line moved by 0.02 eV on average and 0.07 at most with the holes twice as far apart, at the same coverage (6 holes, in PBEsol); by 0.01 eV on average and 0.02 at most with a finer k-mesh (6 holes, in PBEsol); by 0.04 eV on average and 0.14 at most with a cutoff of 600 eV and exact projectors (6 holes, in r²SCAN). At the top of a tall species the holes' distance moved one by 0.11 eV. No thicker slab of a metal was tested. No shift of a surface species from a free molecule was checked against measurements, and such a one also has the error of the face's vacuum level. The lines are for this coverage, and include the field of the species in the other cells. In three PBEsol tests outside metals, a quarter of the coverage moved a line by 0.14 to 0.37 eV, or 14 to 27% of the species' change to the vacuum level. A line also depends on its structure: bonds 0.02 Å shorter moved one molecule's Hf 4f by 0.22 eV.", "doubts_on_the_structure": ["It counts as whole, but has 1 Al–C bond stretched by over 18%, and so has gone part of the way to a reaction."], "substrate": {"about": "Its own lines are of a hole in a supercell of 96 atoms of the bulk crystal, at the slab's calculated lattice. The scales' crystals have lattices of their own, so even a pure metal's line can differ a little from the one that sets its scale.", "binding_energy_eV": {"Ru 3d5/2": {"r²SCAN": 279.99, "RPBE": 280.0, "PBEsol": 279.99}}, "clean_face's_work_function_eV": {"r²SCAN": 5.05, "RPBE": 4.87, "PBEsol": 5.17}, "work_function_with_the_species_in_r²SCAN_eV": 4.06}, "lines": [{"line": "Al 2p3/2", "atom": "Al1", "which_is": "Al in AlEt3, bonded to 3 C, and to 3 Ru of the surface", "atoms_like_it_with_itself": 1, "bond_lengths_ang": {"C": [1.98, 2.29, 2.34], "surface Ru": [2.51, 2.52, 2.55]}, "height_over_the_clean_face's_outermost_heavy_atom_ang": 2.0, "binding_energy_eV": {"r²SCAN": 72.7, "RPBE": 72.73, "PBEsol": 72.66}, "shifts": [{"from": "free AlEt3's Al bonded to 3 C", "eV": {"r²SCAN": -1.16, "RPBE": -1.25, "PBEsol": -1.04}, "initial-state_part_in_r²SCAN_eV": 1.73, "final-state_part_in_r²SCAN_eV": -2.89}], "in_r²SCAN": {"bader_charge_without_and_with_the_hole_e": [2.1, 1.37], "species'_gain_of_bader_electrons_with_the_hole": 1.41, "correction_for_the_hole's_images_already_included_eV": -0.01}}, {"line": "C 1s", "atom": "C2", "which_is": "C in AlEt3, bonded to 2 H, C and Al, and to Ru of the surface", "atoms_like_it_with_itself": 2, "bond_lengths_ang": {"H": [1.1, 1.11], "C": [1.52], "Al": [2.34], "surface Ru": [2.24]}, "height_over_the_clean_face's_outermost_heavy_atom_ang": 2.3, "binding_energy_eV": {"r²SCAN": 284.0, "RPBE": 284.03, "PBEsol": 284.09}, "shifts": [{"from": "free AlEt3's C bonded to 2 H, C and Al", "eV": {"r²SCAN": -0.32, "RPBE": -0.44, "PBEsol": -0.22}, "initial-state_part_in_r²SCAN_eV": 2.52, "final-state_part_in_r²SCAN_eV": -2.84}], "in_r²SCAN": {"bader_charge_without_and_with_the_hole_e": [-0.36, -1.17], "species'_gain_of_bader_electrons_with_the_hole": 0.68, "range_of_the_like_atoms'_initial-state_shifts_from_this_one_eV": [0.0, 0.12], "correction_for_the_hole's_images_already_included_eV": -0.01}}, {"line": "C 1s", "atom": "C3", "which_is": "C in AlEt3, bonded to 2 H, C and Al", "atoms_like_it_with_itself": 1, "bond_lengths_ang": {"H": [1.1, 1.1], "C": [1.53], "Al": [1.98]}, "height_over_the_clean_face's_outermost_heavy_atom_ang": 3.7, "binding_energy_eV": {"r²SCAN": 283.43, "RPBE": 283.52, "PBEsol": 283.54}, "shifts": [{"from": "free AlEt3's C bonded to 2 H, C and Al", "eV": {"r²SCAN": -0.88, "RPBE": -0.95, "PBEsol": -0.76}, "initial-state_part_in_r²SCAN_eV": 1.07, "final-state_part_in_r²SCAN_eV": -1.95}], "in_r²SCAN": {"bader_charge_without_and_with_the_hole_e": [-0.6, -1.28], "species'_gain_of_bader_electrons_with_the_hole": 0.58, "correction_for_the_hole's_images_already_included_eV": -0.12}}, {"line": "C 1s", "atom": "C4", "which_is": "C in AlEt3, bonded to 3 H and C", "atoms_like_it_with_itself": 1, "bond_lengths_ang": {"H": [1.09, 1.09, 1.1], "C": [1.53]}, "height_over_the_clean_face's_outermost_heavy_atom_ang": 3.9, "binding_energy_eV": {"r²SCAN": 284.4, "RPBE": 284.45, "PBEsol": 284.37}, "shifts": [{"from": "free AlEt3's C bonded to 3 H and C", "eV": {"r²SCAN": -0.9, "RPBE": -0.98, "PBEsol": -0.82}, "initial-state_part_in_r²SCAN_eV": 0.89, "final-state_part_in_r²SCAN_eV": -1.79}], "in_r²SCAN": {"bader_charge_without_and_with_the_hole_e": [0.03, -1.08], "species'_gain_of_bader_electrons_with_the_hole": 0.49, "correction_for_the_hole's_images_already_included_eV": -0.15}}, {"line": "C 1s", "atom": "C5", "which_is": "C in AlEt3, bonded to 3 H and C", "atoms_like_it_with_itself": 2, "bond_lengths_ang": {"H": [1.09, 1.1, 1.11], "C": [1.52]}, "height_over_the_clean_face's_outermost_heavy_atom_ang": 2.9, "binding_energy_eV": {"r²SCAN": 284.35, "RPBE": 284.34, "PBEsol": 284.29}, "shifts": [{"from": "free AlEt3's C bonded to 3 H and C", "eV": {"r²SCAN": -0.95, "RPBE": -1.09, "PBEsol": -0.91}, "initial-state_part_in_r²SCAN_eV": 1.66, "final-state_part_in_r²SCAN_eV": -2.61}], "in_r²SCAN": {"bader_charge_without_and_with_the_hole_e": [-0.01, -1.11], "species'_gain_of_bader_electrons_with_the_hole": 0.54, "range_of_the_like_atoms'_initial-state_shifts_from_this_one_eV": [0.0, 0.34], "correction_for_the_hole's_images_already_included_eV": -0.03}}, {"line": "Ru 3d5/2", "atom": "Ru6", "which_is": "surface Ru bonded to 9 Ru, and to C and Al of the species", "atoms_like_it_with_itself": 2, "bond_lengths_ang": {"Ru": "2.63 to 2.85", "species C": [2.25], "species Al": [2.52]}, "height_over_the_clean_face's_outermost_heavy_atom_ang": 0.1, "binding_energy_eV": {"r²SCAN": 279.74, "RPBE": 279.75, "PBEsol": 279.75}, "shifts": [{"from": "the substrate's own line", "eV": {"r²SCAN": -0.26, "RPBE": -0.25, "PBEsol": -0.24}, "initial-state_part_in_r²SCAN_eV": -0.29, "final-state_part_in_r²SCAN_eV": 0.03}], "in_r²SCAN": {"bader_charge_without_and_with_the_hole_e": [-0.16, -0.41], "correction_for_the_hole's_images_already_included_eV": 0.0}}, {"line": "Ru 3d5/2", "atom": "Ru7", "which_is": "surface Ru bonded to H and 9 Ru", "atoms_like_it_with_itself": 1, "bond_lengths_ang": {"H": [2.04], "Ru": "2.57 to 2.73"}, "height_over_the_clean_face's_outermost_heavy_atom_ang": 0.0, "binding_energy_eV": {"r²SCAN": 279.68, "RPBE": 279.69, "PBEsol": 279.71}, "shifts": [{"from": "the substrate's own line", "eV": {"r²SCAN": -0.31, "RPBE": -0.31, "PBEsol": -0.28}, "initial-state_part_in_r²SCAN_eV": -0.27, "final-state_part_in_r²SCAN_eV": -0.04}], "in_r²SCAN": {"bader_charge_without_and_with_the_hole_e": [0.0, -0.27], "correction_for_the_hole's_images_already_included_eV": 0.0}}, {"line": "Ru 3d5/2", "atom": "Ru8", "which_is": "surface Ru bonded to 9 Ru, and to Al of the species", "atoms_like_it_with_itself": 1, "bond_lengths_ang": {"Ru": "2.55 to 2.85", "species Al": [2.51]}, "height_over_the_clean_face's_outermost_heavy_atom_ang": 0.0, "binding_energy_eV": {"r²SCAN": 279.53, "RPBE": 279.54, "PBEsol": 279.55}, "shifts": [{"from": "the substrate's own line", "eV": {"r²SCAN": -0.46, "RPBE": -0.45, "PBEsol": -0.44}, "initial-state_part_in_r²SCAN_eV": -0.42, "final-state_part_in_r²SCAN_eV": -0.04}], "in_r²SCAN": {"bader_charge_without_and_with_the_hole_e": [-0.39, -0.61], "correction_for_the_hole's_images_already_included_eV": 0.0}}], "agreement_of_the_functionals": {"shifts_whose_sign_they_agree_on": 8, "shifts_whose_sign_they_disagree_on": 0, "their_mean_span": "0.13 eV, or 20% of the shifts' mean size"}, "clean_face's_top_atoms'_binding_energies_in_r²SCAN_eV": ["Ru bonded to 9 Ru, 0.0 Å deep: 279.65", "Ru bonded to 12 Ru, 2.0 Å deep: 280.16"], "structure": {"about": "In Å, with z along the outward normal. The atoms with lines are numbered, and the rest of the species and the slab's nearest atoms follow.", "cell_ang": [[10.788, 0.0, 0.0], [-5.394, 9.343, 0.0], [0.0, 0.0, 22.0]], "atoms": ["Al1 0.00 0.00 0.00", "C2 2.07 -1.05 0.29", "C3 -0.93 -0.44 1.69", "C4 -1.15 -1.94 1.89", "C5 -0.77 2.98 0.87", "Ru6 0.15 1.65 -1.89", "Ru7 4.20 -0.75 -1.99", "Ru8 -1.29 -0.81 -2.00", "C 0.42 2.24 0.26", "H -0.53 3.40 1.86", "H -1.06 3.85 0.25", "H -1.65 2.35 0.97", "H 0.86 1.59 1.05", "H 1.27 2.94 0.14", "H -0.22 -2.51 1.86", "H -1.63 -2.17 2.85", "H -1.79 -2.35 1.10", "H -1.89 0.08 1.69", "H -0.37 -0.03 2.55", "C 3.40 -0.41 0.67", "H 3.39 0.69 0.62", "H 3.72 -0.69 1.68", "H 4.26 -0.76 0.05", "H 1.41 -0.88 1.16", "H 2.16 -2.15 0.33", "Ru 1.54 -0.79 -1.88", "Ru -1.22 3.93 -1.98", "Ru 1.52 3.92 -2.00", "Ru -2.55 0.03 -4.06", "Ru -1.19 -2.32 -4.06", "Ru 5.54 0.02 -4.03", "Ru 4.19 -2.32 -4.04", "Ru 2.83 0.02 -4.05", "Ru -3.88 -0.75 -1.99", "Ru -2.55 -3.07 -1.99", "Ru 2.83 -3.11 -2.00", "Ru 0.14 0.02 -4.03", "Ru 1.49 2.34 -4.04", "Ru -1.20 2.35 -4.04", "Ru 5.55 -3.09 -2.00", "Ru -2.58 1.56 -2.00", "Ru 0.13 -3.11 -1.99", "Ru 2.87 1.61 -2.01", "Ru 5.55 1.59 -2.00"]}, "run_times": ["the ground state of a slab in VASP, in PBEsol and then RPBE and then r²SCAN (86 atoms): 2,287 s on 16 vCPUs (AMD EPYC).", "a core hole of a slab in VASP, in PBEsol and then RPBE and then r²SCAN, 8 runs (86 atoms): 1,030 to 2,632 s each on 16 vCPUs (AMD EPYC, Intel Xeon)."]}